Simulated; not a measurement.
{"formula": "SrGeOSe2", "space_group": "P2_12_12_1", "property": "dielectric response", "method": {"name": "r²SCAN perturbation theory, at 0 K", "program": "dft", "known_error": "In our tests against measurements, in r²SCAN, electronic permittivities of main-group and closed-shell compounds were typically 4% too high (65 crystals), and static ones under 20 were 4% off (85, mostly measured at room temperature)."}, "notes": ["The indices and the reflectance, at normal incidence, hold well below the gap and above the vibrations, and the polarisability is by Clausius and Mossotti's relation. A single permittivity is a mean over directions, and the single index and the reflectance follow from the mean electronic permittivity. The principal indices are listed lowest first, and the birefringence is their spread.", "Tensors have x along a and y in the plane of a and b, and a Born tensor is that of the atom at its site's listed position, with a row for each direction of the field. An element's sites are numbered in the structure's order.", "The listed frequencies are harmonic, at Γ and transverse, with each degenerate set given once. Stability away from Γ wasn't calculated.", "The static permittivity is for a cell that keeps its shape, so it leaves out any part from a piezoelectric strain.", "The remaining notes are on the crystal's structure and ground state.", "The gap in r²SCAN is typically 20 to 30% too narrow, by our tests."], "values": {"static_permittivity": 10.1, "electronic_permittivity": 4.61, "ionic_permittivity": 5.44, "refractive_index": 2.15, "principal_refractive_indices": [2.044, 2.168, 2.224], "birefringence": 0.18, "reflectance_below_the_gap": 0.133, "electronic_polarisability_Å3_per_formula_unit": 16.2, "static_permittivity_tensor": [[9.11, 0, 0], [0, 11.3, 0], [0, 0, 9.71]], "electronic_permittivity_tensor": [[4.18, 0, 0], [0, 4.95, 0], [0, 0, 4.7]], "born_charges_e": [{"site": "Sr", "mean": 2.57, "tensor": [[2.45, 0.22, -0.24], [-0.11, 2.71, -0.05], [0.05, 0.44, 2.55]]}, {"site": "Ge", "mean": 3.05, "tensor": [[2.59, -0.18, 0.2], [0.62, 3.45, 0.13], [-0.53, -0.18, 3.1]]}, {"site": "O", "mean": -2.43, "tensor": [[-2.42, 0.73, -0.99], [0.84, -2.62, 0.48], [-0.91, 0.18, -2.25]]}, {"site": "Se1", "mean": -1.56, "tensor": [[-1.38, -0.01, 0.15], [-0.03, -1.54, -0.08], [0.34, -0.01, -1.76]]}, {"site": "Se2", "mean": -1.63, "tensor": [[-1.24, 0.02, -0.09], [-0.2, -2.0, -0.07], [-0.1, -0.08, -1.64]]}], "infrared_active_frequencies_cm-1": [31, 42, 53, 56, 65, 78, 79, 81, 91, 93, 93, 97, 104, 107, 111, 121, 122, 127, 130, 137, 139, 140, 159, 160, 186, 190, 250, 251, 254, 258, 319, 320, 323, 333, 335, 343, 500, 524, 532, 713, 778, 786], "permittivity_that_each_adds": [0.77, 0.09, 0.13, 0.03, 0.04, 0.19, 0.35, 0.14, 0.0, 0.23, 0.32, 0.31, 0.06, 0.07, 0.27, 0.11, 0.07, 0.18, 0.13, 0.24, 0.3, 0.01, 0.14, 0.0, 0.29, 0.02, 0.05, 0.08, 0.06, 0.01, 0.01, 0.0, 0.18, 0.11, 0.0, 0.02, 0.0, 0.06, 0.12, 0.12, 0.06, 0.06], "other_optical_frequencies_cm-1": [49, 52, 61, 93, 100, 104, 110, 131, 159, 185, 193, 320, 328, 499, 712], "highest_polar_longitudinal_frequency_cm-1": 801}, "structure": {"cell": {"a": 4.695, "b": 8.38, "c": 12.666}, "sites": [["Sr", "4a", 0.0816, 0.0668, 0.146], ["Ge", "4a", 0.2325, 0.3393, 0.5671], ["O", "4a", 0.0209, 0.82, 0.0384], ["Se", "4a", 0.0777, 0.2502, 0.7297], ["Se", "4a", 0.079, 0.4132, 0.0324]], "relaxed_in": "r²SCAN", "starting_structure": "a calculated one from the Open Quantum Materials Database"}, "ground_state": {"method": "r²SCAN", "program": "dft", "energy_above_hull_meV_per_atom": 0, "magnetic_order": "none"}, "notes_on_the_results": {"notes": ["Of the 5.44 that the ions add to the mean permittivity, 0.77 comes from the vibration at 31 cm⁻¹ (kinetic energy 52% Sr and 46% Se). The polar vibrations' mean frequency, weighted by what each adds and taken over inverse squares, is 66 cm⁻¹.", "The lowest optical vibration's kinetic energy is 52% Sr and 46% Se, and the highest one's 93% O."]}, "run_times": {"this_property": ["r²SCAN DFPT Γ-point phonons, permittivity and Born charges with their ground state (20 atoms, 36 k-points, further k-points of its own for the field's response): 2.5 min on 16 vCPUs (AMD EPYC)."]}}